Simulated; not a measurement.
{"formula": "AuRhTe4", "space_group": "P2/m", "property": "electric field gradients and quadrupole couplings", "method": {"name": "r²SCAN+rVV10", "program": "dft", "known_error": "These runs use's own PAW data, which differ from the ground state's."}, "notes": ["The gradients are for atoms at rest. Vzz is the tensor's principal value of largest size. A coupling is the size of eQVzz/h, for the isotope's tabulated quadrupole moment Q (Stone, IAEA, INDC(NDS)-0833, 2021). A site's number counts its element's sites in the structure's order.", "Spin–orbit coupling is left out, which can move the gradients at and beside Au and Te. In our tests it moved some heavy elements' by next to nothing, and Bi's in Bi₂Se₃ by over half."], "caution": "Some of these results are doubtful; see the notes after them.", "values": {"sites": {"Au": {"Vzz_1e21_V_per_m2": 26.2, "asymmetry": 0.3, "Vzz_axis": "at 86° to its shortest bond (to Te)", "isotope": "197Au", "quadrupole_coupling_size_MHz": 347, "highest_NQR_line_MHz": 176}, "Rh": {"Vzz_1e21_V_per_m2": 2.9, "asymmetry": 0.08}, "Te1": {"Vzz_1e21_V_per_m2": 39.4, "asymmetry": 0.16}, "Te2": {"Vzz_1e21_V_per_m2": -21.2, "asymmetry": 0.43}}}, "structure": {"cell": {"a": 5.271, "b": 4.034, "c": 7.429, "beta": 89.43}, "sites": [["Au", "1a", 0, 0, 0], ["Rh", "1f", 0, 0.5, 0.5], ["Te", "2m", 0.2855, 0, 0.6191], ["Te", "2n", 0.2277, 0.5, 0.1796]], "relaxed_in": "r²SCAN+rVV10", "starting_structure": "a guess, made by putting other elements into another crystal's structure, and relaxing or resizing it with learned potentials"}, "ground_state": {"method": "r²SCAN+rVV10", "program": "dft", "energy_above_hull_meV_per_atom": 0, "magnetic_order": "none"}, "notes_on_the_results": {"notes": ["By Löwdin's projections in the DFT code, Au's d orbitals hold 9.58 electrons, and dxy + dx²−y² − (dxz + dyz)/2 − dz² is −0.22, with z along the axis of Vzz. These counts move charge from anions to cations, so they compare only between sites with like neighbours, and to about 0.03 electron. A positive imbalance makes Vzz more positive, but uneven p orbitals, which aren't counted, often outweigh it.", "The gradient at Au is less sure than the known error says. Those of linear gold(I) were 11 to 38% too small, and those of square-planar gold(III) up to 1.9 mm/s off, most of all where the measured one is near zero.", "At Rh, Te1 and Te2, a coarser mesh of k-points may change the gradient by up to a quarter, or by 0.04 × 10²¹ V/m² where it is small.", "The remaining notes are on the crystal's structure and ground state.", "Learned potentials relaxed some other structures of this formula and put them higher, and DFT didn't calculate them, so one may still be lower."]}, "run_times": {"this_property": ["r²SCAN+rVV10 single point with electric field gradients (6 atoms, 2,464 k-points): 24 s on 16 vCPUs (Intel Xeon).", "r²SCAN+rVV10 single point with electric field gradients on a coarser k-mesh as a check (6 atoms, 1,188 k-points): 89 s on 4 vCPUs (Intel Xeon).", "r²SCAN+rVV10 single point (6 atoms, 540 k-points): 14 s on 16 vCPUs (AMD EPYC).", "Together these used 16 vCPU-minutes."]}}